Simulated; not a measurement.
{"formula": "Y9Mg3C2", "space_group": "P-3m1", "property": "electric field gradients and quadrupole couplings", "method": {"name": "r²SCAN", "program": "dft", "known_error": "In our tests on 74 crystals, none a known magnet or with a U, 83 quadrupole couplings lay typically 10% from the measured ones, but small ones can be far off, and in four salts with nearly degenerate d orbitals Fe's Mössbauer splittings were mostly 1.6 to 3 times too large."}, "notes": ["The gradients are for atoms at rest. Vzz is the tensor's principal value of largest size. A coupling is the size of eQVzz/h, for the isotope's tabulated quadrupole moment Q (Stone, IAEA, INDC(NDS)-0833, 2021). A site's number counts its element's sites in the structure's order.", "The gradients are those of the magnetic state, whose order, uneven filling of the orbitals or slight distortion can give a site a gradient or an asymmetry that the structure's symmetry forbids. Where it makes a site's atoms differ, the largest is given. An NQR line leaves out the hyperfine field of that order, which would split it."], "caution": "Some of these results are doubtful; see the notes after them.", "structure": {"cell": {"a": 7.08, "c": 8.676}, "sites": [["Y", "3e", 0.5, 0, 0], ["Y", "6i", 0.1717, 0.8283, 0.3268], ["Mg", "1a", 0, 0, 0], ["Mg", "2d", "1/3", "2/3", 0.6655], ["C", "2d", "1/3", "2/3", 0.1711]], "relaxed_in": "r²SCAN", "starting_structure": "a guess, made by putting other elements into another crystal's structure, and relaxing or resizing it with learned potentials"}, "values": {"sites": {"Y1": {"Vzz_1e21_V_per_m2": -18.2, "asymmetry": 0.01}, "Y2": {"Vzz_1e21_V_per_m2": -10.7, "asymmetry": 0.01}, "Mg1": {"Vzz_1e21_V_per_m2": 0.07, "asymmetry": 0.0, "Vzz_axis": "along c", "isotope": "25Mg", "quadrupole_coupling_size_MHz": 0.342, "highest_NQR_line_MHz": 0.103}, "Mg2": {"Vzz_1e21_V_per_m2": -0.06, "asymmetry": 0.0, "Vzz_axis": "along c", "isotope": "25Mg", "quadrupole_coupling_size_MHz": 0.308, "highest_NQR_line_MHz": 0.092}, "C": {"Vzz_1e21_V_per_m2": 0.08, "asymmetry": 0.0}}}, "ground_state": {"method": "r²SCAN", "program": "dft", "energy_above_hull_meV_per_atom": 2, "magnetic_order": "ferromagnetic", "kind_of_order_is_decided_in_this_method": false}, "notes_on_the_results": {"notes": ["At Y1, Y2 and C, a coarser mesh of k-points may change the gradient by up to a quarter, or by 0.04 × 10²¹ V/m² where it is small.", "The remaining notes are on the crystal's structure and ground state.", "The magnetic order is undecided, since a rougher run with opposed spins, which are slight within the atomic spheres, ended near or below parallel spins and wasn't followed up. DFT often gives a metal weak moments that the real one lacks, so this one's may not be real."]}, "run_times": {"this_property": ["r²SCAN single point with electric field gradients, 2 runs (14 atoms, spin-polarised): 39 s (486 k-points) and 39 s (288 k-points) on 16 vCPUs (AMD EPYC)."]}}